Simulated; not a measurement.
{"formula": "AgAl3As2Te2", "space_group": "P-4m2", "property": "barrier to an ion's migration", "of": {"ion": "Ag", "charge": 1, "mechanism": "interstitial", "path": "the easiest"}, "method": {"name": "HSE06 in a supercell, on paths from nudged elastic bands in the learned potential PET-MAD", "program": "The DFT code, with UPET 0.3.1 and ASE 3.30 for the paths", "known_error": "In our tests on 21 barriers of charged defects in insulators, nearly all of them vacancies, HSE06 missed the measured one by 0.16 eV on average and was too low in 17, where r²SCAN missed by 0.13 eV."}, "notes": ["The barrier is the least energy, above the lowest form of one isolated interstitial, at which the hops that were found join into an endless path. The energy to make the interstitial, its binding to other defects, and zero-point motion are left out.", "The supercell has 64 atoms and repeats every 11.7 Å, with the crystal's lattice held. The interstitial is made by adding Ag⁺, against a uniform background charge, so no polaron goes with it. The lattice is r²SCAN+rVV10's, and HSE06's own could give another barrier. Nothing is added to HSE06 for the dispersion forces that the ground state's method has. The potential has no notion of charge, so its own energies may be those of another charge.", "The potential's own figures, the hops' lengths and the size corrections come from structures that the learned potential PET-MAD relaxed and DFT didn't. The potential was trained on r²SCAN, and has no notion of charge.", "Each energy has its own size correction, for the strain between the defect and its periodic copies, which the potential finds in a cell of 256 atoms.", "HSE06 samples the supercell's whole zone with one special k-point.", "The search follows a limited number of forms and hops, and can miss a lower path.", "Fixed settings of the search for hops, unless a run says otherwise: BFGS relaxes the defect's forms to 0.015 eV/Å or for 150 steps, whichever comes first. Each hop is first relaxed halfway along, in up to 5 of the roomiest ways past the atoms in between. Only hops that may bear on a barrier, and a few more, get a band, by one of those ways. Another way gets one only if its middle lies below that band's top, so a lower way can be missed. A band starts with 5 to 9 images between its ends, and has springs of 1 eV/Å² and the improved tangent. FIRE moves it to 0.3 eV/Å or for 25 steps, and then, with its top image climbing and looser limits for the others, to 0.04 eV/Å or for 80 steps. A band that passes a resting place is split there. A top image that hasn't settled is then moved on its own, by BFGS. A hop is given up if its ends relax to other places, if over 0.12 eV/Å is left on its top image, or if an atom jumps over 2.2 Å between images. In a larger cell BFGS relaxes each form and saddle to 0.01 eV/Å or for 110 steps, with a saddle kept from moving along its unstable mode, or along its band if none is found. It counts as lost there if its fastest atom's distance to one of its 4 nearest neighbours changes by over 0.3 Å. Any band still running 120 minutes into the search is stopped, and so is any relaxation at 180 minutes.", "Fixed settings of the denser bands in PET-MAD: up to 12 hops that still have no saddle, and may decide the easiest path or the barrier that was asked for, get such bands from two starts, and keep the lower. Those have 7 to 35 images between their ends, whatever number the run has set, and springs of 5 eV/Å². FIRE moves them whole for up to 250 steps, and only then do their top images climb, by BFGS. They are given up 220 minutes into the search, and in this potential the search's other two limits on time are 180 minutes longer than usual.", "Fixed settings of DFT's correction of a hop: it takes up to 10 quasi-Newton steps, which start from the potential's force constants and move no atom over 0.2 Å. They end once the next is predicted to change the energy by under 0.02 eV, or 0.06 after the last that is allowed, and that change is added. A saddle whose first forces reach 0.15 eV/Å (rms) is also tested by a step off it, if any step is left. HSE06 takes its own such steps after the semilocal functional's, from that one's geometry and force constants wherever it has settled the cell.", "The values leave out spin–orbit coupling.", "The remaining notes are on the crystal's structure and ground state.", "r²SCAN+rVV10 puts Cu's and Ag's filled d levels too high, so such a compound's gap is typically 0.6 to 1.1 eV too narrow, and can close."], "caution": "Some of these results are doubtful; see the notes after them.", "values": {"barrier_eV": 0.1, "path_crosses_the_crystal": "along a, or along a like direction in a separate row", "hops_calculated_in_DFT": [{"between": "form A and form B", "atoms_move_by_Å": [1.6, 0.92], "saddle_above_the_lowest_form_eV": 0.1}], "energy_above_the_lowest_form_eV": {"form A": 0.0, "form B": 0.06, "form C": 0.13}, "neighbours_of_the_ion_that_moves_farthest": {"at_the_limiting_saddle": "3 Te at 2.67 to 2.78 Å, 1 more Te at 3.44 Å and 4 Al at 3.95 to 4.57 Å", "nearest_other_atom_there": "Ag at 2.78 Å", "nearest_Te_there_had_they_not_moved": "2.52 to 2.66 Å", "nearest_Te_when_it_is_on_its_lattice_site": "4 at 2.76 Å"}, "size_correction_in_the_barrier_eV": 0.01, "by_the_learned_potential_alone": {"barrier_eV": 0.06, "energies_along_the_limiting_hop_without_size_correction_eV": [0.0, 0.01, 0.03, 0.04, 0.04, 0.03, 0.02], "limiting_hop_bows_by_Å": 0.0}}, "structure": {"cell": {"a": 4.123, "c": 12.369}, "sites": [["Ag", "1a", 0, 0, 0], ["Al", "1d", 0, 0, 0.5], ["Al", "2f", 0.5, 0.5, 0.2775], ["As", "2g", 0, 0.5, 0.3886], ["Te", "2g", 0, 0.5, 0.8522]], "relaxed_in": "r²SCAN+rVV10", "starting_structure": "a calculated one, made by putting other elements into a structure from the Materials Project or the Crystallography Open Database and relaxing it with the learned potential PET-OMat"}, "ground_state": {"method": "r²SCAN+rVV10", "program": "dft", "energy_above_hull_meV_per_atom": 32, "magnetic_order": "none"}, "notes_on_the_results": {"notes": ["As the potential relaxes it, without DFT, the interstitial can rest in several forms. Form A is at (0.00, 0.50, 0.12), with 2 Al at 2.93 Å, 5 Te at 2.99 to 3.26 Å and 2 Ag at 2.71 Å. Form B, which is 0.05 eV higher, is a pair of Ag atoms 2.80 Å apart, in place of one on a site of Ag. Form C, which is 0.06 eV higher, is at (0.50, 0.50, 0.00), with 4 Te at 2.87 Å, 2 Al at 3.54 Å and 4 Ag at 2.87 Å. Form D, which is 0.29 eV higher, is at (0.00, 0.00, 0.24), with 2 Te at 2.73 Å, 2 As at 2.75 Å, 5 Al at 2.98 to 3.19 Å and 1 Ag at 2.85 Å.", "For comparison, r²SCAN+rVV10 by the DFT code puts the limiting saddle 0.08 eV above the same form of the interstitial, with the same correction for the cell's size, where HSE06 has 0.10.", "On the interstitial as r²SCAN+rVV10 had relaxed it, HSE06 found forces of 0.08 eV/Å (rms), and took 1 step, which moved atoms by up to 0.02 Å. On the saddle as r²SCAN+rVV10 had relaxed it, HSE06 found forces of 0.08 eV/Å (rms), and took 1 step, which moved atoms by up to 0.10 Å.", "Of 8 candidate hops, the potential has a finished band for 4. The search dropped 3 of the 8 beforehand, for lying over about 5 eV halfway or for sliding to another resting place. With no correction for the cell's size, it has the limiting hop's top at 0.04 eV. The lowest hops that this calculation left to the potential are one from form A to form A, in which 2 atoms move together, by 2.52 and 2.51 Å, with its top at 0.11 eV; one from form B to form C, in which 2 atoms move together, by 2.29 and 1.60 Å, at 0.30 eV; one from form A to form C, of 2.50 Å, at 0.33 eV. Those with no finished band include one from form A to form D, of 2.58 Å, whose roughly relaxed middle lies at 0.40 eV.", "HSE06's barrier was sought only for the easiest path. In the semilocal functional, the easiest path takes 0.08 eV, and joining hops into one network in all three directions takes 1.24 eV, by a calculation that rests partly on structures which only the potential relaxed.", "In the supercell the potential has 0.04 eV for the saddle that limits its own easiest path, and on the same structures, with no atom moved, a second potential, PET-OMat, has 0.04 eV."]}, "run_times": {"this_property": ["HSE06 single point, 9 runs: from 14 s (8 atoms, 36 k-points) to 96 s (65 atoms, 1 k-point, charged cell) on 16 vCPUs (AMD EPYC), summing to 12 min.", "r²SCAN+rVV10 single point, 8 runs: from 8 s (8 atoms, 36 k-points) to 47 s (65 atoms, 1 k-point, charged cell) on 4 vCPUs (AMD EPYC), summing to 4.8 min.", "The learned potential PET-MAD, relaxations and nudged elastic bands for an interstitial's hops, then single points of the smaller cell in PET-OMat (65 atoms, at least 4 paths, minima and saddles relaxed again with 257 atoms): 2.1 min on 16 vCPUs (AMD EPYC).", "The learned potential PET-MAD, finite-difference Hessian to precondition DFT's steps, 4 runs (65 atoms): 56 to 59 s each on 4 vCPUs (AMD EPYC), summing to 3.9 min.", "Together these used 4.2 vCPU-hours."]}}